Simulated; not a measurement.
{"material": "amorphous Ge₃₅Si₂₆Se₃₉", "nominal_atomic_percent": {"Ge": 35.0, "Se": 39.0, "Si": 26.0}, "how_its_cells_were_made": "A learned potential (a NEP) cooled 6 melts of about 100 atoms (starting temperature 1200 K) at 0.7 K/ps, under 0.3 GPa, and another, PET-MAD, annealed them. VASP, in r²SCAN+rVV10 without spin, then relaxed each glass's atoms and volume at 0 K. The melts were cooled under a load, which was chosen to bring six trial glasses near their measured densities. So fast a quench leaves more disorder than a real glass has, and the composition may really crystallise or unmix.", "cell": "Number 1 of 6. One cell's values scatter about the glass's.", "atoms_in_the_cell": {"Ge": 35, "Se": 39, "Si": 26}, "structure": {"method": "A learned potential's quench, last relaxed in r²SCAN+rVV10 by our DFT code.", "cubic_cell_side_angstrom": 13.615, "positions_angstrom": {"Ge": [[12.2, 13.37, 1.42], [9.89, 9.9, 3.53], [2.38, 5.17, 8.04], [4.91, 13.29, 3.75], [9.53, 3.89, 0.37], [6.11, 2.41, 12.74], [8.15, 0.81, 2.2], [0.55, 0.97, 11.54], [3.05, 12.18, 5.11], [6.22, 6.73, 1.45], [6.15, 1.38, 10.52], [8.27, 4.16, 3.76], [2.5, 1.26, 9.94], [10.05, 7.63, 2.58], [8.47, 13.09, 5.84], [12.84, 8.89, 9.82], [5.26, 7.25, 9.39], [7.01, 4.33, 0.43], [4.8, 2.17, 3.52], [2.83, 7.45, 8.75], [4.39, 11.41, 9.18], [12.47, 7.17, 1.85], [7.61, 12.09, 12.59], [7.56, 10.44, 2.99], [10.56, 1.03, 2.95], [1.9, 11.55, 8.98], [7.49, 11.09, 6.96], [7.62, 7.05, 8.29], [11.78, 11.2, 2.67], [6.61, 9.57, 5.15], [5.88, 9.57, 10.09], [1.27, 7.68, 10.66], [4.38, 10.22, 4.51], [7.28, 12.78, 3.74], [7.89, 6.51, 3.29]], "Se": [[9.78, 1.75, 12.89], [10.8, 12.13, 10.39], [5.61, 3.18, 9.0], [11.26, 7.56, 8.63], [3.92, 6.85, 2.23], [1.24, 5.65, 11.99], [0.07, 4.85, 8.65], [9.22, 7.96, 0.26], [12.51, 9.63, 0.84], [13.59, 7.98, 3.94], [10.21, 3.61, 8.58], [5.98, 10.24, 12.65], [0.75, 0.01, 2.66], [4.43, 3.03, 5.75], [12.23, 4.47, 3.24], [2.3, 10.34, 1.47], [3.3, 12.73, 12.45], [1.77, 8.58, 6.9], [0.65, 2.3, 5.79], [3.69, 2.95, 12.9], [0.02, 2.36, 13.44], [1.5, 0.13, 8.12], [8.3, 6.92, 10.71], [12.34, 13.06, 6.47], [7.02, 1.38, 6.38], [10.09, 6.18, 5.88], [11.14, 4.94, 12.52], [6.66, 7.19, 5.25], [8.24, 0.67, 9.59], [12.33, 1.79, 10.22], [13.51, 12.31, 12.24], [4.96, 6.29, 11.62], [4.91, 12.8, 1.36], [2.41, 9.3, 12.02], [1.83, 5.57, 5.54], [2.74, 3.12, 2.65], [5.44, 12.31, 7.27], [10.31, 9.83, 5.95], [9.51, 11.7, 0.4]], "Si": [[11.73, 2.75, 12.19], [10.51, 9.74, 13.33], [7.97, 10.21, 9.13], [1.59, 11.62, 3.3], [3.39, 3.47, 9.43], [9.55, 8.59, 9.82], [6.85, 2.89, 2.41], [12.43, 10.78, 6.11], [13.46, 10.26, 4.08], [10.6, 0.52, 5.42], [0.3, 10.05, 7.96], [10.44, 2.66, 6.42], [8.26, 3.24, 5.9], [11.54, 4.49, 5.43], [1.77, 11.4, 11.36], [6.67, 0.29, 0.38], [10.26, 3.4, 2.65], [4.3, 13.41, 10.52], [3.31, 4.74, 11.44], [6.24, 9.21, 1.23], [4.08, 9.17, 2.32], [11.01, 9.94, 11.07], [8.7, 4.96, 7.42], [2.41, 3.41, 4.85], [13.59, 4.4, 6.45], [8.51, 12.16, 10.34]]}}, "density": {"method": "The volume that VASP's r²SCAN+rVV10 gave after the learned potential's quench.", "known_error": "It was about 4% under the measured density in 32 chalcogenide glasses and films.", "g_per_cm3": 4.18}, "thermal_conductivity": {"method": "Calculated by the harmonic theory of Allen and Feldman, in r²SCAN+rVV10 without spin, by our plane-wave PAW DFT code. That relaxed the cell's atoms again at its volume, to 0.003 eV/Å, and found its force constants by perturbation theory, at 300 eV and Γ. They were interpolated to 4×4×4 wavevectors, with the long-ranged forces of the Born charges. A mode's diffusivity sums its couplings to the others by the heat flux, and we gave that sum's delta function a Gaussian's standard deviation of 0.54 meV, which is four spacings of the lower half of the modes. The modes have Bose–Einstein statistics, and the structure is frozen at every temperature. Anharmonicity, the long free paths of sound waves, any electrons' heat and a film's interfaces are left out.", "known_error": "It usually reads low, and it failed its check on changes. For about 35 chalcogenide glasses and films at room temperature, it gave a median of about 0.75 of the measured value, and 0.6 to 1.15 for eight in ten. Most bulk selenides read about 0.7, as did Ge₂Sb₂Te₅, the best-measured film, while one laboratory's films and two Te-rich glasses mostly read high. It followed the changes among bulk Ge–Ga–Se glasses, but among like tellurides it did worse than assuming none. Other temperatures are unchecked, and many such glasses soften or crystallise below 600 K.", "at_300_k_w_per_m_k": 0.232, "along_x_y_and_z_at_300_k_w_per_m_k": [0.258, 0.233, 0.204], "by_temperature_w_per_m_k": {"100 K": 0.197, "150 K": 0.216, "200 K": 0.225, "250 K": 0.229, "300 K": 0.232, "400 K": 0.234, "500 K": 0.236, "600 K": 0.236}}, "dielectric_response": {"method": "Perturbation theory in r²SCAN+rVV10 by our DFT code, on one shifted k-point, with the ions' part from the harmonic modes at Γ. One soft mode can dominate that part in a cell.", "known_error": "These weren't checked against measurements, and defect levels in a quenched cell's gap can inflate them. In 99 chalcogenide cells the electronic constant was a median 6% above that of a method in VASP, and the static one 9%. In this cell, the program warned that the k-points may be too few for this response.", "electronic_dielectric_constant": 12.0, "static_dielectric_constant": 15.5, "mean_born_charges_e": {"Ge": 0.92, "Se": -1.67, "Si": 1.26}}, "run_times": ["r²SCAN+rVV10 relaxation, perturbation theory with a field and Allen–Feldman sums in our DFT code (100 atoms): 874 s on 16 vCPUs (AMD EPYC)."]}